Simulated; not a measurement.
{"formula": "Ba3Mg2Bi4", "space_group": "C2/m", "property": "effective masses", "method": {"name": "r²SCAN+rVV10 without spin–orbit coupling or phonons, as the bare bands' conductivity masses, averaged over each edge's carriers at 300 K", "program": "The DFT code and BoltzTraP2 26.3.1", "known_error": "We have no test on magnets, whose masses depend strongly on the functional."}, "notes": ["A carrier's mass is the harmonic mean over directions.", "The distance to the next band is the least at one k-point, among the states within 0.1 eV of the edge.", "The moments are held in their order, which a real crystal may have lost at 300 K. Another order, even of nearly the same energy, can halve or double a heavy mass.", "The remaining notes are on the crystal's structure and ground state.", "Without spin–orbit coupling, the gap in r²SCAN+rVV10 of a compound of Pb, Bi or Po can be far wider than the real one, as it is in PbTe and Bi₂Te₃.", "With spin–orbit coupling a gap in r²SCAN+rVV10 is usually too narrow, so it needn't be nearer the real one than the gap without.", "r²SCAN+rVV10 can choose the wrong magnetic order, or give one to a crystal that really has none."], "caution": "Some of these results are doubtful; see the notes after them.", "values": {"electron_mass_mₑ": 0.71, "electron_masses_by_direction_mₑ": {"along b": 0.44, "at 7° from [10−1]": 0.63, "at 14° from [101]": 2.9}, "electron_density_of_states_mass_mₑ": 2.4, "effective_density_of_conduction_states_at_300_K_per_cm3": 9.5e+19, "distance_to_the_next_conduction_band_of_its_spin_eV": 0.0, "hole_mass_mₑ": 0.44, "hole_masses_by_direction_mₑ": {"at 4° from [10−1]": 0.29, "along b": 0.38, "at 17° from [101]": 1.4}, "hole_density_of_states_mass_mₑ": 0.75, "effective_density_of_valence_states_at_300_K_per_cm3": 1.6e+19, "distance_to_the_next_valence_band_of_its_spin_eV": 0.02}, "structure": {"cell": {"a": 14.536, "b": 4.835, "c": 10.344, "beta": 117.05}, "sites": [["Ba", "2a", 0, 0, 0], ["Ba", "4i", 0.38, 0, 0.3052], ["Mg", "4i", 0.3062, 0, 0.6411], ["Bi", "4i", 0.0929, 0, 0.3943], ["Bi", "4i", 0.3027, 0, 0.9279]], "relaxed_in": "r²SCAN+rVV10", "starting_structure": "a calculated one from the Alexandria database"}, "ground_state": {"method": "r²SCAN+rVV10", "program": "dft", "energy_above_hull_meV_per_atom": 68, "magnetic_order": "antiferromagnetic"}, "notes_on_the_results": {"notes": ["Spin–orbit coupling, which is left out, takes much of r²SCAN+rVV10's gap, so the real masses may be far from these, and even several times lighter.", "HSE06 puts a band edge in another valley, so the masses may differ from these.", "The magnetic cell is twice as large as the crystal's primitive cell. That folds the bands, so the next band can be the same one, brought from another wavevector.", "The remaining notes are on the crystal's structure and ground state.", "Another structure of this formula, one from OQMD in space group C2/m too but with its atoms arranged differently, lies 63 meV per atom below the crystal.", "Spin–orbit coupling takes the ground state's largest spin moment from 0.22 to 0.13 μB."]}, "run_times": {"this_property": ["r²SCAN+rVV10 single point with band energies, 6 runs (18 atoms, 60 k-points, spin-polarised): from 25 s (bands at 28 k-points) to 2.7 min (bands at 320 k-points) on 16 vCPUs, summing to 9.1 min.", "BoltzTraP2, band interpolation and Boltzmann transport (18 atoms, 8 bands, 716 irreducible k-points): 16 s on 4 vCPUs (AMD EPYC).", "Together these used 2.4 vCPU-hours."]}}